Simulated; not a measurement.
{"formula": "Cu2ZnSnTe2Se2", "space_group": "C2", "property": "surface energy and work function", "of": {"face": "(0 0 1)", "terminations": ["half a plane of Zn, with Te at 0.54 Å beneath it as cut", "half a plane of Zn, with Te at 0.54 Å beneath it as cut"]}, "method": {"name": "r²SCAN+rVV10 on a slab", "program": "dft", "known_error": "In our r²SCAN tests, work functions were 0.2 eV too low on average and up to 0.7 (37 faces of 16 crystals), and five elements' mean surface energies within 21% of measurement; compounds' are untested."}, "notes": ["The surface stress is rough: in our test on one face of a metal, it went from 0.8 to 1.9 N/m with the mesh and the thickness.", "The cut leaves half of one plane on each side, and a face that ends in a whole plane can have very different values.", "The cut breaks 5.2 Cu–Te (2.56 Å), 2.6 Zn–Se (2.47 Å) and 2.6 Zn–Te (2.64 Å) bonds per nm², for the two new faces together.", "The slab's two sides end in the same planes, but their atoms may lie differently, so its energy and stress are their means, and any pair of numbers has one for each.", "The slab is bare and stoichiometric. A learned potential (PET-OMat) chose its cut and starting positions, from which r²SCAN+rVV10 relaxed it, with its middle held. A reconstruction may have been missed, and no other thickness was tried.", "The values leave out spin–orbit coupling.", "The remaining notes are on the crystal's structure and ground state.", "r²SCAN+rVV10 puts Cu's and Ag's filled d levels too high, so such a compound's gap is typically 0.6 to 1.1 eV too narrow, and can close."], "caution": "Some of these results are doubtful; see the notes after them.", "values": {"mean_surface_energy_J_per_m2": 0.58, "work_function_eV": null, "mean_tensile_surface_stress_averaged_over_directions_N_per_m": 0.1, "outer_atoms_move_out_from_slab_middle_A": [{"Zn": -1.92}, {"Zn": -1.72}]}, "structure": {"cell": {"a": 13.128, "b": 5.882, "c": 5.869, "beta": 116.36}, "sites": [["Cu", "4c", 0.25, 0, 0.2766], ["Zn", "2a", 0, 0.5186, 0], ["Sn", "2b", 0, 0.9775, 0.5], ["Te", "4c", 0.1383, 0.2591, 0.8968], ["Se", "4c", 0.1333, 0.7389, 0.3715]], "relaxed_in": "r²SCAN+rVV10", "starting_structure": "a calculated one from the Open Quantum Materials Database", "slab": {"atoms": 48, "thickness_A": 15.8, "surface_cell": {"a": 7.19, "b": 11.0, "gamma": 102.5}}}, "ground_state": {"method": "r²SCAN+rVV10", "program": "dft", "energy_above_hull_meV_per_atom": 36, "magnetic_order": "none"}, "notes_on_the_results": {"notes": ["The crystal has next to no gap, but the slab has one of 0.44 eV, and its Fermi level is taken at the middle of that. So its levels are unreliable, and aren't given as values.", "Relaxing forms new Cu–Zn bonds of 2.53 Å.", "It moves Zn atoms by up to 2.0 Å, so the values are of a face that has rearranged, and may no longer end as it was cut.", "Another cut of this face gives 0.69 J/m², as the mean of its two sides.", "Another cut of this face gives 0.59 J/m²."]}, "run_times": {"this_property": ["The learned potential PET-OMat, first guess at the structure, which DFT may not use (8 atoms): 7 s on 4 vCPUs (AMD EPYC).", "The learned potential PET-OMat, screening and relaxations of candidate slabs, 3 runs (at most 112 atoms): from 66 s (1 face) to 6.3 min (15 faces) on 16 vCPUs (AMD EPYC), summing to 8.7 min.", "r²SCAN+rVV10 relaxation in a fixed cell, 7 runs (cell with vacuum): from 47 s (24 atoms, 49 k-points, 4 steps) to 7.3 min (48 atoms, 24 k-points, 13 steps) on 16 vCPUs (AMD EPYC), summing to 25 min.", "r²SCAN+rVV10 single point, 13 runs: from 44 s (8 atoms, 1,040 k-points) to 2.5 min (48 atoms, 40 k-points, cell with vacuum) on 16 vCPUs (AMD EPYC), summing to 20 min.", "r²SCAN+rVV10 single point with band energies, 5 runs (cell with vacuum): from 86 s (24 atoms, 100 k-points, bands at 28 k-points) to 3.7 min (48 atoms, 50 k-points, bands at 18 k-points) on 16 vCPUs (AMD EPYC), summing to 14 min.", "Together these used 18 vCPU-hours.", "These runs were for 7 cuts of its faces together."]}}